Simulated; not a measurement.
{"formula": "KTl3Be2F8", "space_group": "P-3m1", "property": "spin–orbit splittings at the band edges", "method": {"name": "r²SCAN with spin–orbit coupling", "program": "dft", "known_error": "In our tests on 11 semiconductors with no atom heavier than tellurium, r²SCAN's split-off energies were typically 5% under the measured ones (in Carrier and Wei, arXiv:cond-mat/0403409), while its gaps are usually too narrow, and its spin splittings have had only one test against measurement (Sakano et al., arXiv:1205.3005)."}, "notes": ["The bands, and so the gap, were made self-consistent with spin–orbit coupling, with no atom moved.", "The crystal has an inversion, which with time reversal keeps every level twofold, so no band's spins are split.", "Coordinates of k are in the reciprocal axes of the conventional cell.", "The remaining notes are on the crystal's structure and ground state.", "Without spin–orbit coupling, the gap in r²SCAN of a halide of Tl or Pb is typically about 10% too narrow.", "With spin–orbit coupling a gap in r²SCAN is usually too narrow, so it needn't be nearer the real one than the gap without."], "values": {"r²SCAN_gap_without_the_coupling_eV": 4.95, "r²SCAN_gap_with_the_coupling_eV": 4.73, "valence_top_at": "near k = (0.31, 0.31, 0.5)", "conduction_bottom_at": "L", "valence_spin_splitting_meV": 0, "valence_spin_splitting_coefficient_α_eV_Å": 0, "conduction_spin_splitting_meV": 0, "conduction_spin_splitting_coefficient_α_eV_Å": 0}, "structure": {"cell": {"a": 5.819, "c": 7.861}, "sites": [["K", "1a", 0, 0, 0], ["Tl", "1b", 0, 0, 0.5], ["Tl", "2d", "1/3", "2/3", 0.1976], ["Be", "2d", "1/3", "2/3", 0.706], ["F", "2d", "1/3", "2/3", 0.5096], ["F", "6i", 0.1883, 0.8117, 0.7748]], "relaxed_in": "r²SCAN", "starting_structure": "a calculated one, made by putting other elements into a structure from the Materials Project or the Crystallography Open Database and relaxing it with the learned potential PET-OMat"}, "ground_state": {"method": "r²SCAN", "program": "dft", "energy_above_hull_meV_per_atom": 14, "magnetic_order": "none"}, "notes_on_the_results": {"notes": ["Without the coupling, neither edge is a threefold level that lies clear of the other bands, so no split-off energy is given."]}, "run_times": {"this_property": ["r²SCAN+SOC single point with band energies (14 atoms, 48 k-points, with a search for the band edges over many further k-points): 18 s on 16 vCPUs (Intel Xeon)."]}}